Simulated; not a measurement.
{"reaction": "[VCl(H₂O)₅]²⁺ + e⁻ ⇌ [VCl(H₂O)₅]⁺", "what": "Reduction of V(III) with 1 × chloride, at a net charge of +2, to V(II), with no proton", "ligand": {"name": "chloride", "as_a_neutral_molecule": "HCl", "SMILES_without_its_movable_protons,_and_with_its_donors_numbered": "[Cl-:1]"}, "about": "An equilibrium in water at 25 °C and infinite dilution, of the sort that decides what wet etches, cleans and polishes dissolve and keep in solution. A complex here has one central atom, and is given in its lowest form found, with whatever number of bound waters that has. Ions and ligands are crossed to fill series, so many of these species would really precipitate, polymerise or react further, or form too slowly to be seen, and none of that is considered.", "series": ["Reduction of M(III) with 1 × chloride, at a net charge of +2, to M(II), with no proton", "Reduction of V(III) with 1 × L, at a net charge of +2, to V(II), with no proton", "Reduction of V(III) with n × chloride, at a net charge of +3 − n, to V(II), with no proton", "Reduction of V(III) with 1 × chloride, at a net charge of q, to V(II), with no proton"], "method": {"solvent": "There are two models of the water, both inside a continuum. The fuller one gives each solute 12 explicit outer waters, beyond any that are bound to its centre. The other has no outer waters. The continuum has no hydrogen bonds, and hydrates small or highly charged ions too weakly, so without outer waters a reaction that neutralises charge is often too favourable by many powers of ten.", "structures": "The learned potential OrbMol-v2, with a cheap continuum and corrections from DFT, searched the number of bound waters, the donors, the protons' places, the shape and the conformation. The lowest forms were then relaxed in B3LYP-D4 by PySCF, in C-PCM water with SMD's radii, with def2-SVP on H to F, def2-TZVP on heavier atoms (less the main groups' f functions), and diffuse functions on N, chalcogens and halogens. They were ranked by their free energy in ωB97M-V, the main method, less 8 kJ/mol for each bound water, which is our estimate of its gain from outer waters. The lowest was given outer waters, as were any close second and any likely form with one or two more bound waters, which may last only among outer ones. The lowest of those was then taken, by that method and the potential's vibrations, or by DFT's own where those were in doubt. It's used in every method. The model with no outer waters uses the form from which that cluster was begun, which needn't be its own lowest. Except under its clusters, a species is described below as it is with no outer waters.", "outer_waters": "The learned potential searched about 250 arrangements of the outer waters on that form, and B3LYP-D4 relaxed the whole of the likeliest cluster in which the solute keeps its protons and ligands. Its vibrations are from one-sided differences of DFT's forces, less the potential's estimate of their anharmonic error. A solute X has the chemical potential of X(H₂O)₁₂, less that of (H₂O)₁₂ at a twelfth of the liquid's concentration. One minimum so stands for the liquid's many arrangements. Bound waters may come off as it relaxes, which leaves more than 12 outer ones, and those further ones are subtracted at water's own chemical potential. The solute's conformation isn't searched again among the waters, so it may keep an inner hydrogen bond that they would really open. A free ligand, or an ion with only water's ligands, usually has the mean of two or three independent searches. Any CCSD(T) value with outer waters is ωB97M-V's, plus what CCSD(T) changes in the reaction without them, in which each proton is for this counted as H₃O⁺ less H₂O. There is none if a species has another form among the waters.", "free_energies": "All methods share the terms for nuclear motion: a rigid rotor with B3LYP-D4's unscaled harmonic vibrations, from differences of its forces, with Grimme's free-rotor entropy for modes under about 100 cm⁻¹. Small imaginary wavenumbers, which waters' nearly free turns often give, count as real. The terms include the spin's multiplicity and the symmetry number, which for a complex and its clusters is that of its donors on the nearest ideal polyhedron, halved if it's chiral and its ligand isn't. A linear complex has the whole molecule's, if that is larger. Other forms, conformers and orbital degeneracy aren't counted. Solutes are at 1 mol/L, and water is the pure liquid.", "stand_ins": "So it searched again, with a closed-shell element standing in for the centre, for the outer waters of [VCl(H₂O)₅]⁺. DFT relaxed both results with the real element, and the second was taken if it was clearly lower or a new form.", "energies": "Final energies are single points by PySCF, in the def2-TZVPD basis with density fitting, in SMD's continuum of water at 25 °C, with SMD18's radii for Br and I and at least 2 Å for each metal. Elements past Kr have def2's scalar-relativistic core potentials, and there is no other relativity, no spin–orbit coupling and no counterpoise correction. The second continuum is C-PCM, with 1.2 times the van der Waals radii (1.32 Å for H, and at least 2.4 Å for metals) and no surface tensions. The values in a vacuum are on the same structures. There most ions with two or more negative charges don't bind their last electrons, which only the basis holds in. Open shells are unrestricted. Several fillings of the centre's open shell were tried where its levels lie close.", "water": "With outer waters, a water molecule's chemical potential is the step from (H₂O)₁₂ to (H₂O)₁₃, by the means of about 16 searches of each. Without them, it's that of one molecule in the continuum, at 55.34 mol/L.", "protons": "With outer waters, the proton's chemical potential is calculated, as the step from (H₂O)₁₂ to H⁺(H₂O)₁₂. Without them it isn't calculated: its hydration free energy is −1112.5 kJ/mol, which Tissandier and colleagues derived from measurements (as given by Kelly, Cramer and Truhlar, J. Phys. Chem. B 111, 408).", "electrons": "The electron is at the standard hydrogen electrode, with H₂ gas at 1 bar calculated in the same method.", "properties": "Charges, spins and Wiberg's bond orders are of ωB97M-V's orbitals in SMD, in intrinsic atomic orbitals that are built on the free atoms' Hartree–Fock orbitals. The frontier levels are that calculation's too, where the lowest empty one is often a diffuse state, and the dipole is about the centre of mass.", "tests": "Of 464 species that were searched again with twice the starts, 13 came out over 14 kJ/mol lower with outer waters, which is 2.5 powers of ten in a constant, and 13 as much higher. The largest fall was 25 kJ/mol. Of 925 searches of outer waters on ions that had several, 1 ended over 25 kJ/mol above their middle one, or the lower of two. Such a stray is left out, but wouldn't be noticed in a complex with a ligand, which nearly always has only one. In 189 reactions with no outer waters, ωB97M-V/def2-QZVPPD was 2.9 kJ/mol from the main method on average (4.2% of their free energies' mean size). In 189 reactions with no outer waters, ωB97M-V by Psi4 was 0.9 kJ/mol from the main method on average (1.3% of their free energies' mean size).", "runs": "The runs below include those on rival forms, whose warnings needn't apply to the forms that are used."}, "results": [{"model": "with 12 outer waters", "equation": "[VCl(H₂O)₅]²⁺ + e⁻ ⇌ [VCl(H₂O)₅]⁺", "known_error": "Against 76 potentials that were measured, or follow from measured constants, ωB97M-V's values with 12 outer waters were 0.20 V off on average (34% of their mean size), with a mean error of +0.12. The other methods' average misses were: PBE0-D3(BJ) 0.19, r²SCAN-D4 0.31, CCSD(T) 0.08 (on 12). Between like-charged cases that differ only in the ion or the ligand, the 104 changes were off by 35% of their measured mean size, and 96% of the 83 of 0.2 V or more had the right sign. Within one oxidation state, the 46 changes were off by 14% of their measured mean size, and 100% of the 35 of 0.2 V or more had the right sign. The check of ωB97M-V, whose marks were 0.3 V, 50% and 85%, was passed. For the 13 with this case's charges, the mean error was +0.08, with a standard deviation of 0.17. For the 4 with this ion, the mean error was +0.07. For the 6 with this ligand, the mean error was +0.02, with a standard deviation of 0.19.", "scatter": "Independent searches of one solute's outer waters scatter by about 6 kJ/mol, which here is a standard deviation of about 0.08 in the value.", "standard potential against the hydrogen electrode, in V": {"ωB97M-V": -0.07, "PBE0-D3(BJ)": -0.11, "r²SCAN-D4": -0.34}, "agreement": "The 3 methods agree in sign, and span 0.27. They share the structures and the model of the water, whose errors aren't in that spread."}, {"model": "with no outer waters", "equation": "[VCl(H₂O)₅]²⁺ + e⁻ ⇌ [VCl(H₂O)₅]⁺", "known_error": "Against 76 potentials that were measured, or follow from measured constants, ωB97M-V's values with no outer waters were 0.47 V off on average (83% of their mean size), with a mean error of +0.43. The other methods' average misses were: PBE0-D3(BJ) 0.36, r²SCAN-D4 0.27, LC-ωPBE-D3(BJ) 0.44, CCSD(T) 0.29 (on 12). Between like-charged cases that differ only in the ion or the ligand, the 104 changes were off by 29% of their measured mean size, and 99% of the 83 of 0.2 V or more had the right sign. Within one oxidation state, the 46 changes were off by 18% of their measured mean size, and 100% of the 35 of 0.2 V or more had the right sign. The check of ωB97M-V, whose marks were 0.3 V, 50% and 85%, was missed. For the 13 with this case's charges, the mean error was +0.54, with a standard deviation of 0.17. For the 4 with this ion, the mean error was +0.40. For the 6 with this ligand, the mean error was +0.51, with a standard deviation of 0.38.", "standard potential against the hydrogen electrode, in V": {"ωB97M-V": 0.49, "PBE0-D3(BJ)": 0.28, "r²SCAN-D4": 0.07, "LC-ωPBE-D3(BJ)": 0.4}, "agreement": "The 4 methods agree in sign, and span 0.42, or 86% of ωB97M-V's value. They share the structures and the model of the water, whose errors aren't in that spread.", "in_another_continuum": {"ωB97M-V in C-PCM": 0.9}}], "free_energy's_parts_kJ_per_mol, with H₂ as the reductant": {"ωB97M-V energy in a vacuum": 496.4, "ωB97M-V SMD solvation": 595.4, "the protons' cited hydration": -1112.5, "B3LYP-D4 nuclear motion, with spin and symmetry": -27.0, "total with no outer waters": -47.7, "ωB97M-V change to the model with outer waters": 54.2, "total with 12 outer waters": 6.6}, "species": [{"species": "[VCl(H₂O)₅]²⁺", "spin": "triplet", "spins_tried": ["triplet"], "ωB97M-V_⟨S²⟩": 2.007, "coordination_number": 6, "shape": "octahedral", "opposite_each_other": ["Cl and H₂O", "H₂O and H₂O", "H₂O and H₂O"], "bonds_to_the_centre": [{"donor": "Cl", "B3LYP-D4_lengths_Å": [2.29], "ωB97M-V_bond_orders": [0.71]}, {"donor": "H₂O", "B3LYP-D4_lengths_Å": [1.999, 2.008, 2.053, 2.064, 2.106], "ωB97M-V_bond_orders": [0.42, 0.41, 0.35, 0.34, 0.28]}], "ωB97M-V_charges_e": {"V": 1.47, "Cl": -0.54, "H₂O, on average": 0.22}, "ωB97M-V_spin_on_the_centre": 1.97, "most_positive_proton": {"on": "O", "ωB97M-V_charge_e": 0.459, "B3LYP-D4_bond_length_Å": 0.972}, "ωB97M-V_levels_eV": {"highest filled": -10.255, "lowest empty": -1.229}, "ωB97M-V_dipole_D": 13.97, "ωB97M-V_SMD_solvation_energy_kJ_per_mol": -978.7, "B3LYP-D4_zero_point_energy_kJ_per_mol": 328.2, "symmetry_number": 4, "searched": {"relaxations by the learned potential": 132, "constitutions ranked by DFT": 4, "forms that DFT began to relax": 7}, "other_forms": [{"form": "[VCl(H₂O)₆]²⁺", "spin": "triplet", "shape": "capped trigonal prismatic", "donors": {"Cl": 1, "H₂O": 6}, "free_energy_above_it_with_no_outer_waters_kJ_per_mol": {"ωB97M-V": 38.6, "PBE0-D3(BJ)": 44.5, "r²SCAN-D4": 34.7, "LC-ωPBE-D3(BJ)": 48.2}}], "B3LYP-D4_harmonic_wavenumbers_cm⁻¹": "70i 28i 93 106 115 127 138 151 167 173 186 189 202 209 218 267 308 342 368 382 414 425 440 454 458 628 658 660 674 695 1571 1574 1579 1585 1586 3717 3721 3724 3726 3730 3799 3801 3802 3806 3808", "B3LYP-D4_atoms_Å": "V 0.000 0.000 0.000; Cl -0.819 -0.908 -1.936; O 0.758 0.933 1.730; O -1.752 0.045 0.961; O 1.926 -0.003 -0.567; O 0.353 -1.885 0.764; O -0.245 1.909 -0.714; H 0.492 -1.969 1.723; H 2.403 0.797 -0.846; H -0.200 2.646 -0.080; H 0.275 0.790 2.562; H -2.245 -0.738 1.259; H 1.698 0.790 1.932; H -2.118 0.834 1.397; H -0.212 -2.630 0.496; H 2.403 -0.784 -0.893; H -0.960 2.117 -1.340", "its_clusters_with_outer_waters": [{"hydrogen_bonds_given_to_the_outer_waters": 9, "hydrogen_bonds_taken_from_them": 2, "ωB97M-V_charge_on_them_e": 0.78, "B3LYP-D4_bonds_to_the_centre_Å": {"Cl": [2.383], "H₂O": [1.992, 2.017, 2.02, 2.024, 2.092]}, "ωB97M-V_chemical_potential_less_that_with_no_outer_waters_kJ_per_mol": -68.8}], "the_first_cluster's_B3LYP-D4_atoms_Å": "V 0.000 0.000 0.000; Cl -0.443 -1.019 -2.108; O 0.465 0.737 1.819; O -1.937 0.013 0.464; O 1.984 0.005 -0.401; O 0.173 -1.905 0.848; O -0.092 1.891 -0.706; H -0.306 -2.022 1.724; H 2.515 0.849 -0.355; H -0.654 2.594 -0.271; H -0.164 0.685 2.590; H -2.430 -0.838 0.654; H 1.025 1.560 1.904; H -2.338 0.736 1.035; H -0.114 -2.637 0.277; H 2.524 -0.749 -0.040; H -0.062 2.049 -1.683; O 0.405 5.111 1.818; H 0.176 5.376 2.722; H 1.041 4.361 1.920; O -3.138 -2.254 1.115; H -4.056 -2.144 1.409; H -2.610 -2.365 1.938; O 2.557 3.326 -2.770; H 1.744 2.848 -3.046; H 2.302 4.261 -2.743; O 2.021 2.895 1.934; H 2.660 2.871 2.663; H 2.551 2.781 1.104; O -2.896 1.921 2.001; H -2.483 2.698 1.552; H -3.874 2.061 1.994; O -5.610 2.302 1.983; H -6.066 1.702 1.372; H -6.027 2.137 2.844; O 3.295 2.323 -0.387; H 4.263 2.273 -0.383; H 3.042 2.746 -1.254; O 3.024 -2.190 0.703; H 2.110 -2.340 1.015; H 3.545 -2.043 1.509; O -1.370 0.557 3.740; H -2.036 1.118 3.266; H -1.222 0.964 4.607; O 0.193 1.933 -3.377; H -0.485 2.313 -3.958; H 0.077 0.965 -3.434; O -1.224 -2.097 3.085; H -0.942 -2.672 3.813; H -1.301 -1.184 3.456; O -1.519 3.759 0.535; H -2.017 4.353 -0.047; H -0.862 4.332 1.021"}, {"species": "[VCl(H₂O)₅]⁺", "spin": "quartet", "spins_tried": ["quartet"], "ωB97M-V_⟨S²⟩": 3.754, "coordination_number": 6, "shape": "octahedral", "opposite_each_other": ["Cl and H₂O", "H₂O and H₂O", "H₂O and H₂O"], "bonds_to_the_centre": [{"donor": "Cl", "B3LYP-D4_lengths_Å": [2.464], "ωB97M-V_bond_orders": [0.39]}, {"donor": "H₂O", "B3LYP-D4_lengths_Å": [2.167, 2.168, 2.173, 2.173, 2.174], "ωB97M-V_bond_orders": [0.24, 0.24, 0.24, 0.23, 0.24]}], "ωB97M-V_charges_e": {"V": 1.1, "Cl": -0.75, "H₂O, on average": 0.13}, "ωB97M-V_spin_on_the_centre": 2.95, "most_positive_proton": {"on": "O", "ωB97M-V_charge_e": 0.433, "B3LYP-D4_bond_length_Å": 0.971}, "ωB97M-V_levels_eV": {"highest filled": -7.614, "lowest empty": 0.385}, "ωB97M-V_dipole_D": 15.39, "ωB97M-V_SMD_solvation_energy_kJ_per_mol": -383.3, "B3LYP-D4_zero_point_energy_kJ_per_mol": 322.6, "symmetry_number": 4, "searched": {"relaxations by the learned potential": 132, "constitutions ranked by DFT": 3, "forms that DFT began to relax": 7}, "B3LYP-D4_harmonic_wavenumbers_cm⁻¹": "74i 35 77 87 92 104 114 117 119 121 136 144 147 150 240 289 315 337 349 353 377 392 396 399 422 539 544 553 560 577 1577 1578 1582 1583 1584 3743 3748 3750 3754 3755 3816 3822 3823 3827 3828", "B3LYP-D4_atoms_Å": "V 0.000 0.000 0.000; Cl 0.180 -1.680 -1.794; O -0.211 1.599 -1.449; O -0.046 1.521 1.551; O -2.170 -0.068 0.106; O 2.161 0.224 -0.018; O 0.060 -1.537 1.526; H 0.032 1.376 -2.362; H 0.254 2.429 -1.252; H -0.696 1.409 2.264; H 0.791 1.730 1.996; H -2.633 0.785 0.124; H -2.551 -0.584 0.834; H 2.621 0.092 0.827; H 2.602 -0.375 -0.643; H 0.487 -1.309 2.368; H 0.448 -2.387 1.261", "its_clusters_with_outer_waters": [{"hydrogen_bonds_given_to_the_outer_waters": 10, "hydrogen_bonds_taken_from_them": 6, "ωB97M-V_charge_on_them_e": 0.39, "B3LYP-D4_bonds_to_the_centre_Å": {"Cl": [2.565], "H₂O": [2.146, 2.164, 2.169, 2.171, 2.197]}, "ωB97M-V_chemical_potential_less_that_with_no_outer_waters_kJ_per_mol": -21.7}], "the_first_cluster's_B3LYP-D4_atoms_Å": "V 0.000 0.000 0.000; Cl 0.334 -1.307 -2.182; O 0.225 1.965 -0.956; O -0.249 1.093 1.830; O -2.133 0.174 -0.351; O 2.130 -0.021 0.381; O -0.313 -1.857 1.080; H 0.358 1.934 -1.938; H 1.010 2.428 -0.584; H -0.950 0.809 2.469; H 0.520 1.409 2.354; H -2.428 1.111 -0.278; H -2.672 -0.357 0.275; H 2.382 -0.306 1.303; H 2.703 -0.517 -0.249; H -0.026 -1.847 2.034; H 0.140 -2.643 0.675; O 0.495 -1.872 3.640; H 1.343 -1.380 3.499; H -0.062 -1.276 4.163; O 0.998 -3.847 -0.204; H 1.945 -3.741 0.044; H 0.913 -3.364 -1.047; O 3.721 -3.356 0.388; H 3.750 -2.717 -0.363; H 4.248 -4.116 0.097; O 2.531 2.668 0.409; H 3.335 3.029 0.007; H 2.601 1.684 0.336; O -2.327 2.917 -0.406; H -2.363 3.333 0.469; H -1.368 2.775 -0.580; O 2.049 2.115 3.070; H 1.976 2.840 3.709; H 2.331 2.527 2.222; O 3.421 -1.452 -1.560; H 2.565 -1.495 -2.041; H 4.055 -1.040 -2.167; O 0.481 1.515 -3.620; H 0.516 0.553 -3.428; H 1.348 1.725 -4.001; O -2.327 0.310 3.406; H -2.114 -0.067 4.273; H -2.660 -0.446 2.868; O -2.980 -1.619 1.562; H -3.580 -2.379 1.554; H -2.073 -1.965 1.378; O 4.930 -2.125 2.580; H 5.755 -1.718 2.276; H 4.558 -2.576 1.784; O 2.739 -0.562 2.921; H 3.634 -0.982 2.929; H 2.803 0.374 3.197"}], "run_times": ["a search by a learned potential (OrbMol-v2, with a cheap continuum), with single points and forces by B3LYP-D4 in C-PCM water in PySCF, 2 runs (20 atoms): 171 to 280 s each on 8 vCPUs (AMD EPYC, Intel Xeon).", "relaxation of the likeliest forms by B3LYP-D4 in C-PCM water, in PySCF, 2 runs (20 atoms): 411 to 1,395 s each on 8 vCPUs (AMD EPYC).", "a search by a learned potential (OrbMol-v2, with a cheap continuum), with single points by B3LYP-D4 in C-PCM water in PySCF (3 atoms): 18 s on 8 vCPUs (AMD EPYC).", "relaxation of the likeliest forms by B3LYP-D4 in C-PCM water, in PySCF (3 atoms): 17 s on 4 vCPUs (AMD EPYC).", "vibrations by B3LYP-D4 in C-PCM water, in PySCF, 2 runs (2 to 3 atoms): 5 to 7 s each on 4 vCPUs (AMD EPYC).", "def2-TZVPD single points in PySCF, in four functionals in SMD water, and in ωB97M-V also in C-PCM and a vacuum, 9 runs (2 to 20 atoms): 5 to 611 s each on 4 vCPUs (AMD EPYC, Intel Xeon).", "vibrations by B3LYP-D4 in C-PCM water, in PySCF, 3 runs (17 to 20 atoms): 305 to 724 s each on 16 vCPUs (Intel Xeon).", "a search of outer waters by a learned potential (OrbMol-v2, with a cheap continuum), 2 runs (53 atoms): 592 to 927 s each on 32 vCPUs (AMD EPYC, Intel Xeon).", "relaxation with outer waters by B3LYP-D4 in C-PCM water, in PySCF, 3 runs (53 atoms): 1,041 to 1,336 s each on 16 vCPUs (AMD EPYC, Intel Xeon).", "vibrations with outer waters by B3LYP-D4 in C-PCM water, in PySCF, 6 runs (53 atoms): 1,694 to 2,902 s each on 32 vCPUs (AMD EPYC, Intel Xeon).", "def2-TZVPD single points in PySCF, in three functionals in SMD water, 2 runs (53 atoms): 1,499 to 1,533 s each on 16 vCPUs (AMD EPYC, Intel Xeon).", "a search of outer waters by a learned potential (OrbMol-v2, with a cheap continuum), with a closed-shell stand-in for the centre (53 atoms): 1,340 s on 32 vCPUs (AMD EPYC).", "relaxation by B3LYP-D4 in C-PCM water, in PySCF (2 atoms): 17 s on 4 vCPUs (AMD EPYC)."]}